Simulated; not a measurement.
{"title": "The residual resistivity of amorphous Ta2N", "composition, at.%": {"Ta": 66.7, "N": 33.3}, "the perfect crystal": "Ta2N (anti-CdI2 type), P-3m1 (164)", "series": ["The residual resistivity of amorphous Ta–N", "The residual resistivity of Ta2N (anti-CdI2 type) as it loses its order", "The residual resistivity of amorphous nitrides"], "method": "The Kubo–Greenwood formula, summed by our own script on the levels and velocities of plane-wave PAW DFT in VASP 6.6.1, in r²SCAN, PBEsol and LDA, all on structures that PBEsol relaxed at 520 eV on 2×2×2 k-points. Each method has one self-consistent run on each cell, on 8 other inequivalent k-points, at 400 eV, with a Gaussian smearing of 0.1 eV and the PBE PAW datasets N and Ta. The runs have no spin, and no moments were tried. A periodic cell conducts perfectly by itself, so each one's conductivity, as a mean over directions, was summed with an added scattering rate η of 0.1 to 0.5 eV (a Lorentzian's half width), and fitted to 1/(ρ + aη) + cη. The result is the cells' mean ρ, and the extrapolation is our own. The atoms are at rest, so it leaves out phonons, as well as grain boundaries, surfaces, spin–orbit coupling and localisation beyond the cell.", "structures found by": "Three glasses of 141 atoms in a cube were quenched on the learned potential PET-MAD-XS, which has no spin, with every mass set to 40 u. Each random packing was held at 4200 K for 4 ps, cooled to 1260 K at a fixed volume, in 5 or 20 ps, and then further at zero pressure. The learned potential PET-MAD relaxed its atoms, and PBEsol then relaxed those and its volume. That is a far faster quench than any real one, and a deposited film may be less dense, differently ordered, partly crystalline or of several phases.", "our tests": "We haven't tested the size of the glass's cell, or the speed of its quench.", "lab check": "This method missed its lab check on glasses. r²SCAN (or PBEsol, for one with moments) was off by a factor of 1.5 on average, where our limit for passing is 1.35, against the measured resistivities of 14 amorphous alloys of transition metals with Si, Al or N. It was too low for 12 of them, and sevenfold too low for the richest in Si. It also put two of Ti with Si in the wrong order, among three pairs that differ only in composition. All were of two elements, only one had N, and none had Cu, Ru, Rh, Ir, B, C, O or two transition metals.", "results": {"r²SCAN": {"the residual resistivity, in µΩ·cm": 214, "the same from each cell alone, µΩ·cm": [219, 198, 225], "the same from η of 0.2 to 0.6 eV, µΩ·cm": 214, "states at the Fermi level, per eV and atom": 0.42, "the perfect crystal's states there": 0.37, "energy over the perfect crystal, eV per atom": 0.267}, "PBEsol": {"the residual resistivity, in µΩ·cm": 202, "the same from each cell alone, µΩ·cm": [207, 188, 210], "the same from η of 0.2 to 0.6 eV, µΩ·cm": 201, "states at the Fermi level, per eV and atom": 0.45, "the perfect crystal's states there": 0.37, "energy over the perfect crystal, eV per atom": 0.291}, "LDA": {"the residual resistivity, in µΩ·cm": 198, "the same from each cell alone, µΩ·cm": [204, 186, 206], "the same from η of 0.2 to 0.6 eV, µΩ·cm": 197, "states at the Fermi level, per eV and atom": 0.46, "the perfect crystal's states there": 0.38, "energy over the perfect crystal, eV per atom": 0.296}}, "the methods' range, as % of their mean": 8, "each element's rough share of the states at the Fermi level within the atoms' spheres, in r²SCAN, %": {"Ta": 94, "N": 6}, "the relaxed cells, in PBEsol": {"density, g/cm³": 15.0, "the perfect crystal's density, g/cm³": 15.8, "swelling over the perfect crystal with as many atoms, % by volume (unsure by 0.5 points or more)": 5.1, "shortest and typical distance from an atom of the first element to the nearest of the second, Å": {"N–N": [2.45, 2.75], "N–Ta": [1.96, 2.06], "Ta–Ta": [2.56, 2.78]}}, "the first cell": {"vectors, Å": [[12.498, 0.0, 0.0], [0.0, 12.498, 0.0], [0.0, 0.0, 12.498]], "atoms, Å": [["N", 8.46, 1.22, 2.12], ["N", 6.02, 11.32, 9.85], ["N", 10.98, 10.98, 9.29], ["N", 6.37, 3.31, 1.07], ["N", 5.25, 6.22, 1.13], ["N", 5.41, 4.94, 5.45], ["N", 10.2, 4.14, 1.03], ["N", 2.61, 2.48, 10.63], ["N", 12.01, 5.97, 3.13], ["N", 10.34, 3.68, 7.58], ["N", 2.07, 11.25, 10.43], ["N", 0.78, 1.82, 0.9], ["N", 11.81, 11.68, 1.81], ["N", 10.03, 5.42, 4.56], ["N", 11.09, 9.29, 11.65], ["N", 8.1, 2.26, 6.17], ["N", 7.57, 10.66, 4.02], ["N", 7.12, 7.49, 6.23], ["N", 12.38, 8.67, 4.84], ["N", 7.02, 6.22, 8.78], ["N", 10.86, 2.15, 3.44], ["N", 5.13, 3.05, 3.36], ["N", 12.43, 11.5, 5.52], ["N", 10.23, 7.28, 6.4], ["N", 2.47, 8.24, 6.05], ["N", 3.84, 12.07, 4.71], ["N", 4.95, 0.42, 12.06], ["N", 3.0, 5.9, 8.01], ["N", 1.08, 9.38, 2.51], ["N", 8.98, 7.28, 2.73], ["N", 10.32, 10.27, 4.46], ["N", 3.03, 12.48, 1.86], ["N", 7.88, 6.96, 0.19], ["N", 10.85, 9.2, 2.21], ["N", 8.52, 8.86, 10.97], ["N", 6.41, 2.15, 9.85], ["N", 8.55, 11.11, 0.27], ["N", 1.86, 3.84, 6.95], ["N", 10.17, 4.08, 10.44], ["N", 1.47, 1.51, 3.8], ["N", 4.08, 8.81, 3.92], ["N", 10.89, 6.62, 11.94], ["N", 0.13, 5.08, 8.71], ["N", 12.11, 1.13, 8.58], ["N", 3.23, 6.44, 4.34], ["N", 2.2, 7.32, 11.62], ["N", 6.27, 10.49, 1.23], ["Ta", 8.68, 7.53, 7.73], ["Ta", 2.57, 9.17, 10.63], ["Ta", 2.26, 11.26, 0.12], ["Ta", 11.76, 6.67, 5.05], ["Ta", 6.89, 7.07, 2.24], ["Ta", 4.05, 7.18, 2.46], ["Ta", 11.78, 5.47, 1.19], ["Ta", 0.25, 8.95, 8.68], ["Ta", 4.36, 4.1, 1.46], ["Ta", 3.78, 4.11, 11.19], ["Ta", 6.44, 1.74, 2.47], ["Ta", 9.9, 1.54, 7.23], ["Ta", 1.05, 0.25, 2.31], ["Ta", 11.79, 1.0, 4.99], ["Ta", 11.45, 3.97, 4.02], ["Ta", 3.05, 8.35, 7.96], ["Ta", 4.05, 3.89, 7.15], ["Ta", 7.54, 9.82, 9.37], ["Ta", 1.87, 5.53, 0.27], ["Ta", 11.92, 5.3, 10.65], ["Ta", 8.89, 0.69, 12.33], ["Ta", 2.44, 11.3, 8.23], ["Ta", 4.3, 0.85, 6.54], ["Ta", 9.07, 5.02, 8.86], ["Ta", 5.9, 9.52, 3.13], ["Ta", 12.05, 11.81, 7.56], ["Ta", 9.22, 11.78, 5.06], ["Ta", 11.52, 6.7, 8.0], ["Ta", 3.11, 1.42, 0.16], ["Ta", 10.8, 2.82, 12.05], ["Ta", 0.12, 7.8, 11.62], ["Ta", 1.58, 3.15, 2.23], ["Ta", 1.87, 12.33, 5.31], ["Ta", 8.82, 2.0, 4.21], ["Ta", 6.72, 5.38, 6.91], ["Ta", 1.51, 5.65, 3.17], ["Ta", 4.25, 6.86, 11.9], ["Ta", 6.45, 4.42, 9.93], ["Ta", 10.15, 7.81, 10.22], ["Ta", 8.43, 3.1, 1.11], ["Ta", 10.43, 0.51, 2.41], ["Ta", 7.31, 0.31, 6.69], ["Ta", 9.05, 9.26, 3.26], ["Ta", 5.94, 12.07, 4.47], ["Ta", 5.86, 8.22, 7.76], ["Ta", 1.37, 0.82, 10.08], ["Ta", 1.78, 3.05, 5.06], ["Ta", 8.61, 6.93, 4.88], ["Ta", 3.7, 1.41, 3.46], ["Ta", 12.13, 0.29, 12.44], ["Ta", 5.36, 7.2, 4.95], ["Ta", 5.21, 9.19, 10.34], ["Ta", 0.97, 3.14, 11.81], ["Ta", 4.52, 9.54, 0.5], ["Ta", 4.71, 6.25, 9.09], ["Ta", 2.99, 10.57, 2.92], ["Ta", 8.55, 2.71, 10.39], ["Ta", 6.93, 2.67, 7.9], ["Ta", 7.82, 11.67, 2.19], ["Ta", 4.27, 1.97, 9.24], ["Ta", 7.23, 9.64, 5.86], ["Ta", 5.03, 12.15, 1.51], ["Ta", 7.64, 9.16, 0.36], ["Ta", 1.39, 1.68, 7.47], ["Ta", 12.15, 10.52, 3.64], ["Ta", 7.3, 7.24, 10.55], ["Ta", 9.31, 5.3, 2.6], ["Ta", 5.32, 11.1, 7.91], ["Ta", 9.37, 10.95, 7.95], ["Ta", 9.13, 4.17, 6.0], ["Ta", 6.75, 4.73, 3.66], ["Ta", 2.17, 6.03, 6.13], ["Ta", 3.87, 4.44, 4.2], ["Ta", 9.24, 5.36, 11.87], ["Ta", 12.23, 9.92, 0.86], ["Ta", 11.58, 3.04, 9.15], ["Ta", 6.05, 2.11, 11.89], ["Ta", 10.64, 0.54, 10.0], ["Ta", 2.02, 8.23, 1.09], ["Ta", 0.04, 10.71, 10.6], ["Ta", 1.86, 3.84, 9.05], ["Ta", 1.85, 8.21, 4.08], ["Ta", 10.09, 7.81, 1.0], ["Ta", 12.27, 4.16, 6.69], ["Ta", 3.94, 10.04, 5.64], ["Ta", 1.83, 6.46, 9.74], ["Ta", 1.05, 9.75, 6.24], ["Ta", 9.62, 10.66, 11.06], ["Ta", 6.1, 2.67, 5.24], ["Ta", 6.61, 11.55, 11.84], ["Ta", 10.67, 9.24, 6.11], ["Ta", 4.05, 11.85, 10.55], ["Ta", 7.71, 0.24, 9.48], ["Ta", 6.65, 5.11, 0.13]]}, "notes_on_the_results": {"doubts": ["A glass began to crystallise in its first quench, and was cooled again faster."]}, "run_times": ["melting and quenching, on the learned potential PET-MAD-XS, 3 runs (141 atoms): 882 to 1,744 s each on 4 vCPUs (AMD EPYC, Intel Xeon).", "relaxations with the learned potential PET-MAD, and not DFT, 4 runs (141 to 198 atoms): 18 to 65 s each on 4 vCPUs (AMD EPYC, Intel Xeon).", "PBEsol relaxation, in VASP, 8 runs (141 to 198 atoms): 958 to 2,818 s each on 32 vCPUs (AMD EPYC, Intel Xeon).", "r²SCAN single point with optical matrix elements, in VASP, 6 runs (141 to 198 atoms): 768 to 2,343 s each on 32 vCPUs (AMD EPYC, Intel Xeon).", "PBEsol single point with optical matrix elements, in VASP, 6 runs (141 to 198 atoms): 521 to 1,324 s each on 32 vCPUs (AMD EPYC, Intel Xeon).", "LDA single point with optical matrix elements, in VASP, 6 runs (141 to 198 atoms): 499 to 1,234 s each on 32 vCPUs (AMD EPYC, Intel Xeon)."]}